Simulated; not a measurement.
{"formula": "K2PbSnBr6", "space_group": "R3", "property": "refractive index and optical absorption", "method": {"name": "r²SCAN+rVV10 by independent particles, moved to HSE06's gap, without excitons, local fields, phonons or spin–orbit coupling", "program": "dft", "known_error": "In our tests on 54 crystals with direct gaps over 1.2 eV, it missed the refractive index measured below the gap by 3% on average, while Abbe numbers were about a quarter too high, and absorption near the edge was often only half the measured."}, "notes": ["If p, d or f levels of Pb form a band edge, spin–orbit coupling mixes them, which can shrink the spread between polarisations.", "The onsets share the error of HSE06's gap. In our tests on 56 compounds of Tl, Pb or Bi, HSE06 without spin–orbit coupling missed the measured gap by 0.5 eV on average, and was usually too wide.", "If this is a halide perovskite, its gap with the coupling is far too narrow: in our tests by 0.5 eV with germanium, and in static cubic cells by 1.1 to 2.1 with tin and 1.5 with lead.", "The remaining notes are on the crystal's structure and ground state.", "Without spin–orbit coupling, the gap in r²SCAN+rVV10 of a halide of Tl or Pb is typically about 10% too narrow.", "With spin–orbit coupling a gap in r²SCAN+rVV10 is usually too narrow, so it needn't be nearer the real one than the gap without."], "caution": "Some of these results are doubtful; see the notes after them.", "structure": {"cell": {"a": 8.012, "c": 19.781}, "sites": [["K", "3a", 0, 0, 0], ["K", "3a", 0, 0, 0.4992], ["Pb", "3a", 0, 0, 0.2146], ["Sn", "3a", 0, 0, 0.7137], ["Br", "9b", 0.065, 0.3518, 0.7884], ["Br", "9b", 0.069, 0.7107, 0.29]], "relaxed_in": "r²SCAN+rVV10", "starting_structure": "a calculated one from the Alexandria database"}, "values": {"refractive_index_at_long_wavelengths": 2.06, "electronic_permittivity": 4.25, "refractive_index_at_589_nm": 2.23, "refractive_index_at_589_nm_by_polarisation": {"across c": 2.24, "along c": 2.21}, "birefringence_at_long_wavelengths": 0.024, "birefringence_at_589_nm": 0.035, "abbe_number": null, "onset_of_direct_absorption_at_1_per_μm_eV": 2.65, "onset_above_band_gap_eV": 0.02, "onset_of_direct_absorption_at_10_per_μm_eV": 3.13, "direct_absorption_at_589_nm_per_μm": 0, "efficiency_of_an_ideal_solar_cell_0.5_μm_thick_by_direct_absorption_percent": 9.6}, "ground_state": {"method": "r²SCAN+rVV10", "program": "dft", "energy_above_hull_meV_per_atom": 41, "magnetic_order": "none"}, "notes_on_the_results": {"notes": ["Every transition is moved up by 0.33 eV, which makes the least direct gap 2.63 eV, as in HSE06. That is also its band gap.", "The transition across r²SCAN+rVV10's least direct gap, at Γ, is allowed: its Kane energy 2|p|²/m is 4.52 eV, as a mean over polarisations (6.8 across c and 0.00 along c). That is summed over the 2 transitions within about 0.03 eV of the lowest.", "Some polarisation reaches 1 per μm at 2.64 eV, and at 2.75 eV all of them do, a spread of 0.12 eV. By axis, it is first reached at 2.64 eV across c and 2.75 eV along c.", "Up to 10 eV, the mean ε₂, smoothed by 0.1 eV, has peaks of 4.6 at 3.7 eV, 6.1 at 5.2 eV and 3.8 at 8.8 eV.", "The mean index rises by 0.2061 from 656 to 486 nm, for an Abbe number of 6.0, which doesn't count, since the crystal absorbs at or near those wavelengths.", "Sunlight (AM1.5G) offers 4.7 mA/cm² above the band gap of 2.63 eV, of which a film 500 nm thick on a mirror, with no reflection at its front, absorbs 4.5. With only the radiative loss of a perfect absorber with that gap, a film's efficiency would be 9.6%.", "Spin–orbit coupling, which is left out, narrows the least direct gap by 0.76 eV, and may move the onsets by as much. The absorption at 589 nm could then be much stronger. A solar cell's efficiency could be far from this one."]}, "run_times": {"this_property": ["HSE06 single point with band energies (10 atoms, 3×3×3 k-mesh, bands at 1 k-point): 17 s on 16 vCPUs (Intel Xeon).", "r²SCAN+rVV10 single point with independent-particle optics (10 atoms, 4×4×4 k-mesh, 107 bands, k·p interpolation between the k-points): 75 s on 4 vCPUs (Intel Xeon).", "r²SCAN+rVV10 single point with independent-particle optics (10 atoms, 4×4×4 k-mesh, 1 k-point for the optics, 22 empty bands): 58 s on 4 vCPUs (Intel Xeon).", "Together these used 13 vCPU-minutes."]}}